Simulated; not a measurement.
{"material": "amorphous Al₀.₆Ta₀.₄O₁.₉ on monolayer MoS₂", "family": "amorphous insulators on monolayer channels", "design": {"channel": "MoS2", "host": "Al", "guest": "Ta", "share": 0.4, "nitrogen": 0}, "what": "one periodic stack of amorphous Al₀.₆Ta₀.₄O₁.₉ and monolayer MoS₂, with two interfaces", "formula": "Al24Mo12Ta16H8O80S24", "method": "A stack is periodic, with one perfect trigonal prismatic sheet of 12 formula units between the two faces of a film of the insulator. The film was melted and quenched alone by the learned potential PET-MAD, with every mass set to 25 u, and four hydrogens on each face, which extra anions balance (two H₂O in an oxide). Restraints kept it within 21 Å, the anions apart, and each hydrogen on an anion near its face. That potential, with D3's dispersion, laid the sheet on the film and set the stack's height. Then r²SCAN+rVV10 relaxed its atoms for up to about eight steps at Γ, and r²SCAN at one other k-point lined up the sheet and the film's middle by the potentials at their atoms. The insulator's edges are medians over 6 cells of the glass alone, which PET-MAD quenched and r²SCAN relaxed. They are from PBE0 with 1/ε∞ of exact exchange, in one snapshot of PET-MAD's zero-point and 300 K vibrations. The sheet is cut from the 2H crystal, as r²SCAN+rVV10 relaxes that. Its edges are the free sheet's in HSE06, each moved as spin–orbit coupling moves r²SCAN's. The code is our DFT code, but for the crystal, the spin–orbit shifts and the glass's ε∞, which are VASP's.", "check_against_measurements": {"summary": "This method failed its check, against 20 barriers for holes by photoemission on MoS₂ and WS₂ of one or more layers. A change of insulator was 1.31 eV off (root mean square), where 0.5 was allowed and predicting no change gives 1.28. The values were 1.0 eV off, and the worst, one each of TiO₂ and ZnO, 2.5 eV. Three changes of channel on silica were 0.95 eV off, against 0.57. Six conduction edges by internal photoemission were from 0.4 eV too low to 1.4 eV too high. These figures are from before hydrogen was tethered to the anions in the melt. The channel's gap, which the barrier for electrons subtracts, is unchecked, as are the density, the permittivity and the bonds.", "properties": {}}, "caveats": ["The barriers rest on the dipoles of the film's faces, which the potential and the assumed amount of hydrogen set, and the standard errors leave that out. The potential feels no long-range field, and nothing keeps a film unpolarised. So a stack's barriers are for the film's middle, between faces whose own can differ by 2 eV. An insulator that is grown on a sheet may meet it quite differently, and its screening of the sheet's gap isn't included.", "A stack has a gap if r²SCAN gives it over 0.3 eV at its one k-point. The others are averaged in, and the mean is unsound if they are the majority.", "By our own rule, a cell is partly crystallised if its cations' strongest Bragg peak is over half a perfect crystal's. Glassy ones have 0.15 to 0.4 of it, and some lie between.", "The hybrid's gaps of these glasses can miss those of real films by about 2 eV either way. Silica's is 9.9 eV against a measured 8.9 (Afanas'ev and Stesmans, 2000).", "The quick quench leaves defects in some films, such as molecules of water, or silicon with under four anions."], "against_photoemission": "This very pair wasn't compared. In the check's Al₂O₃ on monolayer MoS₂, the insulator's conduction edge over the channel's valence edge is 0.31 eV above one group's measured value, and the barrier for holes is 0.61 eV below one group's measured value. In the check's Al₂O₃ on multilayer MoS₂, the barrier for holes is within 0.1 eV of the median of 2 series of measurements (whose values span 0.0 eV). In the check's Al₀.₇₁Hf₀.₂₉O₁.₆₅ on multilayer MoS₂, the barrier for holes is 0.25 eV below one group's measured value. This design may miss by another amount.", "this_stack": {"electron_barrier_ev": 1.69, "hole_barrier_ev": 2.709, "r2scan_gap_at_one_k_point_ev": 2.133}, "mean_of_all_stacks": {"electron_barrier_ev": 1.763, "hole_barrier_ev": 2.636, "percent_with_a_gap": 100.0}, "partly_crystallised": false, "strongest_bragg_peak_of_the_cations": 0.228, "closest_pair_across_without_hydrogen": {"atoms": "S–O", "angstrom": 3.15}, "hydrogens_on_no_anion": 0, "quench_ps": 13.8, "structure_from_learned_potential": {"lattice_angstrom": [[11.0, 0.0, 0.0], [-5.5, 9.526, 0.0], [0.0, 0.0, 25.892]], "sites_fractional": [["Mo", 0.1607, 0.6664, 0.0574], ["S", 0.828, 0.3342, 0.9973], ["S", 0.8276, 0.3336, 0.1175], ["Mo", 0.3274, 0.9997, 0.057], ["S", 0.9937, 0.6662, 0.9976], ["S", 0.9946, 0.6667, 0.1178], ["Mo", 0.1611, 0.1683, 0.0574], ["S", 0.8254, 0.8312, 0.9986], ["S", 0.8275, 0.8335, 0.1183], ["Mo", 0.3271, 0.5002, 0.0576], ["S", 0.9936, 0.1667, 0.9974], ["S", 0.9944, 0.1676, 0.1175], ["Mo", 0.4935, 0.8331, 0.0573], ["S", 0.1609, 0.5001, 0.9974], ["S", 0.1604, 0.5003, 0.1176], ["Mo", 0.4943, 0.334, 0.0574], ["S", 0.1601, 0.0014, 0.9981], ["S", 0.1616, 0.0016, 0.1166], ["Mo", 0.66, 0.666, 0.0582], ["S", 0.3276, 0.3347, 0.9974], ["S", 0.3276, 0.334, 0.1176], ["Mo", 0.8271, 0.9996, 0.0577], ["S", 0.4943, 0.6665, 0.9977], ["S", 0.4931, 0.6672, 0.1178], ["Mo", 0.662, 0.1674, 0.0572], ["S", 0.327, 0.8327, 0.997], ["S", 0.327, 0.8335, 0.1173], ["Mo", 0.8275, 0.4997, 0.0577], ["S", 0.4951, 0.1672, 0.9973], ["S", 0.4941, 0.1664, 0.1168], ["Mo", 0.9935, 0.8328, 0.0578], ["S", 0.6614, 0.501, 0.9976], ["S", 0.6611, 0.5001, 0.1178], ["Mo", 0.9938, 0.3338, 0.0574], ["S", 0.6608, 0.9998, 0.9974], ["S", 0.6601, 0.0002, 0.1174], ["O", 0.6414, 0.3916, 0.4217], ["O", 0.0476, 0.0182, 0.3247], ["Ta", 0.1669, 0.3634, 0.4383], ["O", 0.0925, 0.6075, 0.5281], ["O", 0.7468, 0.2095, 0.4142], ["Al", 0.7668, 0.3678, 0.3857], ["O", 0.5862, 0.8439, 0.7861], ["Al", 0.0568, 0.7414, 0.8416], ["Al", 0.7452, 0.9459, 0.5662], ["O", 0.4831, 0.2121, 0.6945], ["O", 0.0998, 0.748, 0.4435], ["Al", 0.1503, 0.9444, 0.2939], ["O", 0.9797, 0.2764, 0.4725], ["O", 0.1685, 0.0037, 0.4162], ["Ta", 0.771, 0.7743, 0.4536], ["O", 0.0608, 0.3646, 0.6792], ["Ta", 0.4474, 0.291, 0.2962], ["O", 0.1807, 0.1254, 0.7945], ["O", 0.6691, 0.2881, 0.8707], ["O", 0.9179, 0.8209, 0.6994], ["O", 0.1241, 0.8717, 0.8935], ["O", 0.912, 0.8097, 0.3996], ["O", 0.2088, 0.9685, 0.7232], ["Ta", 0.8257, 0.4063, 0.8288], ["O", 0.2498, 0.3601, 0.4994], ["O", 0.7904, 0.637, 0.489], ["Ta", 0.1228, 0.0558, 0.5719], ["Ta", 0.0597, 0.9853, 0.7471], ["Al", 0.3448, 0.2212, 0.8245], ["O", 0.5159, 0.4591, 0.4821], ["O", 0.9216, 0.5335, 0.3945], ["O", 0.4278, 0.9314, 0.7411], ["O", 0.8716, 0.9707, 0.7864], ["O", 0.6737, 0.3132, 0.3274], ["O", 0.4531, 0.9481, 0.8493], ["Al", 0.1587, 0.2971, 0.7141], ["O", 0.898, 0.9263, 0.579], ["O", 0.063, 0.19, 0.5662], ["O", 0.9752, 0.4705, 0.7689], ["O", 0.7179, 0.1444, 0.8062], ["O", 0.6873, 0.6871, 0.8356], ["O", 0.6847, 0.8197, 0.5104], ["Al", 0.4116, 0.4921, 0.5255], ["O", 0.3289, 0.0772, 0.3144], ["O", 0.3092, 0.2971, 0.2669], ["Al", 0.02, 0.0137, 0.3953], ["O", 0.4156, 0.6791, 0.6457], ["O", 0.5656, 0.9214, 0.562], ["Ta", 0.5208, 0.5831, 0.6539], ["O", 0.4484, 0.4743, 0.5906], ["O", 0.8526, 0.4393, 0.4922], ["O", 0.7122, 0.4164, 0.7749], ["Al", 0.961, 0.2564, 0.5416], ["O", 0.8972, 0.6246, 0.6062], ["Al", 0.6369, 0.1065, 0.5613], ["O", 0.6914, 0.7304, 0.628], ["O", 0.0744, 0.1223, 0.6988], ["O", 0.6157, 0.9709, 0.4532], ["Al", 0.8129, 0.1096, 0.4535], ["O", 0.5968, 0.4518, 0.6673], ["Al", 0.0002, 0.5489, 0.5865], ["Ta", 0.2356, 0.5681, 0.6753], ["O", 0.9027, 0.5842, 0.8578], ["Ta", 0.4009, 0.8162, 0.797], ["O", 0.1618, 0.3628, 0.7757], ["O", 0.7659, 0.335, 0.6761], ["O", 0.133, 0.6164, 0.6334], ["O", 0.3013, 0.1883, 0.6018], ["O", 0.4471, 0.1548, 0.7948], ["O", 0.5549, 0.616, 0.7293], ["Ta", 0.52, 0.5959, 0.7998], ["Ta", 0.8956, 0.7835, 0.63], ["O", 0.2571, 0.6456, 0.7395], ["O", 0.8744, 0.9898, 0.4375], ["O", 0.9187, 0.9126, 0.8916], ["O", 0.5541, 0.4849, 0.3273], ["O", 0.6067, 0.1998, 0.505], ["O", 0.7636, 0.0968, 0.6133], ["O", 0.5533, 0.2876, 0.2381], ["Ta", 0.1289, 0.4969, 0.8062], ["O", 0.0936, 0.2055, 0.3969], ["O", 0.4386, 0.4064, 0.8145], ["O", 0.3466, 0.8409, 0.4904], ["O", 0.1359, 0.9461, 0.2283], ["O", 0.3942, 0.2714, 0.3775], ["Al", 0.0068, 0.5639, 0.4608], ["Al", 0.3876, 0.0642, 0.7346], ["O", 0.6215, 0.6737, 0.4113], ["Ta", 0.5079, 0.468, 0.3972], ["Al", 0.5675, 0.1301, 0.8354], ["O", 0.9356, 0.3623, 0.5872], ["O", 0.3214, 0.153, 0.8869], ["O", 0.1927, 0.7089, 0.8254], ["Al", 0.0095, 0.7242, 0.3831], ["O", 0.3666, 0.6197, 0.8232], ["O", 0.0994, 0.7934, 0.3278], ["O", 0.155, 0.5372, 0.4449], ["Al", 0.3224, 0.0927, 0.3819], ["Al", 0.8504, 0.8404, 0.8305], ["O", 0.1804, 0.9953, 0.5157], ["O", 0.535, 0.1461, 0.603], ["O", 0.4059, 0.0422, 0.4262], ["Al", 0.5769, 0.1059, 0.4457], ["Ta", 0.8603, 0.2414, 0.6627], ["O", 0.8069, 0.1134, 0.7149], ["Al", 0.2508, 0.6592, 0.4972], ["Al", 0.7432, 0.0191, 0.7735], ["Al", 0.5182, 0.8392, 0.5013], ["O", 0.3122, 0.432, 0.6835], ["Ta", 0.4909, 0.2798, 0.6194], ["Al", 0.2381, 0.919, 0.4646], ["O", 0.0927, 0.9118, 0.6184], ["O", 0.0014, 0.4027, 0.8587], ["O", 0.9893, 0.8232, 0.802], ["Al", 0.6498, 0.3646, 0.7139], ["Ta", 0.6769, 0.4215, 0.4987], ["O", 0.3424, 0.4754, 0.4011], ["O", 0.4015, 0.6465, 0.5114], ["O", 0.6289, 0.3982, 0.5685], ["O", 0.7949, 0.1064, 0.5245], ["H", 0.0752, 0.11, 0.3109], ["H", 0.5267, 0.2818, 0.2024], ["H", 0.1765, 0.0372, 0.2127], ["H", 0.7079, 0.3012, 0.2948], ["H", 0.3856, 0.2031, 0.9144], ["H", 0.2116, 0.9646, 0.8909], ["H", 0.9412, 0.0075, 0.8982], ["H", 0.0463, 0.8987, 0.8982]]}, "structure_after_r2scan": {"lattice_angstrom": [[11.0, 0.0, 0.0], [-5.5, 9.526, 0.0], [0.0, 0.0, 25.892]], "sites_fractional": [["Mo", 0.136, 0.7432, 0.0589], ["S", 0.8028, 0.41, 0.9981], ["S", 0.8027, 0.4093, 0.119], ["Mo", 0.3018, 0.075, 0.0585], ["S", 0.9682, 0.742, 0.999], ["S", 0.9687, 0.742, 0.1194], ["Mo", 0.1359, 0.2432, 0.0584], ["S", 0.8019, 0.9102, 0.9995], ["S", 0.802, 0.9094, 0.1194], ["Mo", 0.3022, 0.5763, 0.0583], ["S", 0.9688, 0.2428, 0.9982], ["S", 0.9701, 0.244, 0.119], ["Mo", 0.4695, 0.9099, 0.0588], ["S", 0.1355, 0.5769, 0.998], ["S", 0.1359, 0.5763, 0.1188], ["Mo", 0.4688, 0.4106, 0.0583], ["S", 0.1345, 0.0749, 0.9985], ["S", 0.136, 0.0768, 0.1188], ["Mo", 0.6353, 0.7425, 0.0589], ["S", 0.302, 0.4097, 0.9978], ["S", 0.3023, 0.41, 0.1187], ["Mo", 0.8026, 0.077, 0.0591], ["S", 0.4695, 0.7433, 0.9983], ["S", 0.4683, 0.7424, 0.119], ["Mo", 0.6369, 0.2431, 0.0585], ["S", 0.3035, 0.9093, 0.9985], ["S", 0.3028, 0.9096, 0.1192], ["Mo", 0.8019, 0.5756, 0.0588], ["S", 0.4696, 0.2431, 0.9987], ["S", 0.4688, 0.2431, 0.118], ["Mo", 0.9686, 0.9089, 0.0592], ["S", 0.6361, 0.5769, 0.9982], ["S", 0.635, 0.5756, 0.1191], ["Mo", 0.9692, 0.41, 0.0584], ["S", 0.6364, 0.0763, 0.9982], ["S", 0.6358, 0.0768, 0.1192], ["O", 0.6485, 0.3672, 0.4212], ["O", 0.0529, 0.9948, 0.3238], ["Ta", 0.1732, 0.3395, 0.438], ["O", 0.0991, 0.5836, 0.5274], ["O", 0.7545, 0.1869, 0.4142], ["Al", 0.7739, 0.3443, 0.385], ["O", 0.5935, 0.8202, 0.7872], ["Al", 0.0714, 0.7312, 0.8437], ["Al", 0.7511, 0.9184, 0.5668], ["O", 0.4944, 0.1924, 0.6952], ["O", 0.107, 0.725, 0.4429], ["Al", 0.156, 0.9217, 0.2923], ["O", 0.9867, 0.2516, 0.4729], ["O", 0.1741, 0.9798, 0.4157], ["Ta", 0.7783, 0.7509, 0.4531], ["O", 0.0668, 0.3432, 0.6793], ["Ta", 0.451, 0.2676, 0.2956], ["O", 0.1925, 0.1119, 0.7912], ["O", 0.6835, 0.2736, 0.8695], ["O", 0.926, 0.8003, 0.6985], ["O", 0.1398, 0.8654, 0.8942], ["O", 0.9185, 0.7858, 0.399], ["O", 0.2184, 0.9496, 0.7218], ["Ta", 0.8402, 0.3979, 0.8293], ["O", 0.2565, 0.3348, 0.4989], ["O", 0.7952, 0.6122, 0.4886], ["Ta", 0.1328, 0.0357, 0.5715], ["Ta", 0.0693, 0.9668, 0.7458], ["Al", 0.354, 0.2061, 0.8232], ["O", 0.5223, 0.4339, 0.4814], ["O", 0.9285, 0.5106, 0.3939], ["O", 0.4363, 0.9124, 0.743], ["O", 0.8804, 0.9491, 0.785], ["O", 0.6799, 0.2894, 0.3271], ["O", 0.4651, 0.9339, 0.8506], ["Al", 0.1666, 0.2767, 0.7133], ["O", 0.9084, 0.9044, 0.5771], ["O", 0.072, 0.1698, 0.5674], ["O", 0.9873, 0.4605, 0.7695], ["O", 0.7254, 0.1208, 0.8054], ["O", 0.6974, 0.6639, 0.8322], ["O", 0.6915, 0.7958, 0.5098], ["Al", 0.4184, 0.4696, 0.5238], ["O", 0.3332, 0.0544, 0.314], ["O", 0.3124, 0.2736, 0.2667], ["Al", 0.0254, 0.9895, 0.3946], ["O", 0.4238, 0.6608, 0.6466], ["O", 0.5727, 0.8969, 0.5615], ["Ta", 0.5292, 0.5649, 0.6521], ["O", 0.4568, 0.4601, 0.5889], ["O", 0.8584, 0.4167, 0.4915], ["O", 0.7247, 0.4016, 0.7743], ["Al", 0.9675, 0.2319, 0.5419], ["O", 0.9049, 0.6032, 0.6052], ["Al", 0.6455, 0.082, 0.5612], ["O", 0.7005, 0.7154, 0.6263], ["O", 0.0805, 0.1017, 0.6968], ["O", 0.6224, 0.9487, 0.4532], ["Al", 0.8189, 0.0856, 0.4536], ["O", 0.6048, 0.4319, 0.6662], ["Al", 0.0068, 0.5261, 0.586], ["Ta", 0.2431, 0.5484, 0.6755], ["O", 0.9154, 0.5745, 0.859], ["Ta", 0.4101, 0.7997, 0.7995], ["O", 0.1692, 0.346, 0.7744], ["O", 0.7731, 0.3131, 0.6753], ["O", 0.1403, 0.5934, 0.6325], ["O", 0.3138, 0.1678, 0.6009], ["O", 0.4566, 0.1376, 0.7951], ["O", 0.5621, 0.5966, 0.7274], ["Ta", 0.5288, 0.5801, 0.7981], ["Ta", 0.9047, 0.763, 0.6291], ["O", 0.2654, 0.6266, 0.7398], ["O", 0.8805, 0.9668, 0.4365], ["O", 0.9179, 0.8783, 0.8917], ["O", 0.558, 0.4611, 0.3269], ["O", 0.613, 0.1753, 0.505], ["O", 0.7724, 0.0709, 0.6135], ["O", 0.5553, 0.2602, 0.238], ["Ta", 0.1412, 0.4817, 0.806], ["O", 0.1015, 0.1819, 0.3966], ["O", 0.4466, 0.39, 0.8125], ["O", 0.3532, 0.8184, 0.4898], ["O", 0.1411, 0.9209, 0.2267], ["O", 0.401, 0.2477, 0.3779], ["Al", 0.0125, 0.5406, 0.4601], ["Al", 0.3964, 0.045, 0.7353], ["O", 0.6284, 0.6501, 0.4111], ["Ta", 0.5148, 0.4441, 0.397], ["Al", 0.5806, 0.1151, 0.8349], ["O", 0.9399, 0.3388, 0.5865], ["O", 0.3237, 0.1356, 0.8855], ["O", 0.2033, 0.6942, 0.8262], ["Al", 0.0171, 0.7013, 0.3822], ["O", 0.3733, 0.6012, 0.8236], ["O", 0.1065, 0.7721, 0.327], ["O", 0.1606, 0.5132, 0.4441], ["Al", 0.3276, 0.069, 0.3814], ["Al", 0.8595, 0.8187, 0.8293], ["O", 0.1894, 0.974, 0.5152], ["O", 0.5446, 0.1201, 0.6037], ["O", 0.4127, 0.0198, 0.4256], ["Al", 0.5837, 0.0835, 0.4452], ["Ta", 0.8674, 0.2184, 0.6624], ["O", 0.8129, 0.0914, 0.7147], ["Al", 0.257, 0.6368, 0.4958], ["Al", 0.7506, 0.996, 0.7733], ["Al", 0.525, 0.8158, 0.5008], ["O", 0.3191, 0.4118, 0.6818], ["Ta", 0.5016, 0.2544, 0.62], ["Al", 0.2452, 0.8965, 0.4641], ["O", 0.1017, 0.8923, 0.6183], ["O", 0.0113, 0.389, 0.8584], ["O", 0.0045, 0.8093, 0.8019], ["Al", 0.6609, 0.3481, 0.7135], ["Ta", 0.6822, 0.3965, 0.4985], ["O", 0.35, 0.4529, 0.4017], ["O", 0.4076, 0.6234, 0.5095], ["O", 0.6346, 0.3736, 0.5684], ["O", 0.8021, 0.0816, 0.5246], ["H", 0.0785, 0.086, 0.3098], ["H", 0.5224, 0.2522, 0.2028], ["H", 0.1638, 0.0066, 0.2092], ["H", 0.7131, 0.2776, 0.2942], ["H", 0.3829, 0.1836, 0.9147], ["H", 0.2228, 0.9643, 0.8903], ["H", 0.8918, 0.9342, 0.9122], ["H", 0.0573, 0.8825, 0.901]]}, "definitions": "The barrier for holes is the channel's valence edge less the insulator's, and that for electrons is the insulator's conduction edge less the channel's. By our own rule, the glass's valence edge passes over one filled level for every 20 anions, which in oxides usually puts it 0.2 to 0.7 eV under the highest, and with nitrogen can put it further. Its conduction edge passes over up to as many empty levels that are spread over fewer than ten atoms.", "run_times": ["r²SCAN and HSE06 on the channel in our DFT code, 2 runs (3 to 12 atoms): 8 to 30 s each on 16 vCPUs (AMD EPYC, Intel Xeon).", "melt, quench and vibrations of the glass with PET-MAD, 6 runs (110 atoms): 2,132 to 2,252 s each on 4 vCPUs (AMD EPYC).", "r²SCAN relaxation of the glass in our DFT code, 6 runs (110 atoms): 205 to 323 s each on 16 vCPUs (AMD EPYC, Intel Xeon).", "levels of the glass in our DFT code, once with HSE06 and twice with dielectric-dependent PBE0, 6 runs (110 atoms): 183 to 778 s each on 16 vCPUs (AMD EPYC, Intel Xeon).", "melt and quench of the film with PET-MAD, 16 runs (128 atoms): 789 to 2,928 s each on 4 vCPUs (AMD EPYC, Intel Xeon).", "relaxation of the sheet on the film with PET-MAD and D3, 16 runs (164 atoms): 311 to 569 s each on 4 vCPUs (AMD EPYC).", "r²SCAN+rVV10 relaxation of the stack in our DFT code, 16 runs (164 atoms): 71 to 203 s each on 16 vCPUs (AMD EPYC, Intel Xeon)."]}